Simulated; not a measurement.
{"formula": "MoSeS", "space_group": "P6_3mc", "property": "self-trapping of a carrier as a small polaron", "of": {"carrier": "hole"}, "method": {"name": "r²SCAN+rVV10 supercell at one k-point, searched from several distortions in PBEsol, with the carrier's self-interaction avoided by taking its energy from an orbital of the distorted, neutral cell and its forces from a run with a twentieth of it", "program": "VASP 6.6.1, with our DFT code for the permittivities", "known_error": "In 34 cases in oxides and halides, of which only three were free holes, it agreed with measurement on whether a carrier traps itself."}, "notes": ["A starting distortion around a single atom was calculated for Mo, S and Se."], "caution": "The crystal's structure or ground state is in some doubt; see the notes after the results.", "structure": {"cell": {"a": 3.238, "c": 12.733}, "sites": [["Mo", "2b", "1/3", "2/3", 0], ["Se", "2b", "1/3", "2/3", 0.367], ["S", "2b", "1/3", "2/3", 0.6195]], "relaxed_in": "r²SCAN+rVV10", "starting_structure": "a calculated one from the Open Quantum Materials Database"}, "values": {"trapping_energy_eV": 0.0}, "ground_state": {"method": "r²SCAN+rVV10", "program": "our DFT code", "energy_above_hull_meV_per_atom": 6, "magnetic_order": "none"}, "notes_on_the_results": {"notes": ["The supercell has 54 atoms, and its images lie 9.7 Å apart. In that cell, at one mean-value k-point, away from Γ, VASP relaxed six starting distortions with PBEsol, in which none bound the hole, and then the likeliest of them with r²SCAN+rVV10. In r²SCAN+rVV10, at that k-point, the undistorted cell's highest filled orbital is 71% on Mo, 18% on S and 11% on Se, counting only what lies within spheres about the atoms.", "No self-trapped hole was found. From the likeliest starting structure it spread too far to count as localised in both functionals, even when the forces that it exerts on the atoms were artificially increased. So the trapping energy is given as 0. A large polaron, wider than the cell, isn't ruled out.", "The remaining notes are on the crystal's structure and ground state.", "At its size, the gap in r²SCAN+rVV10 is typically 20 to 40% too narrow, by our tests, and can be under half the real one."]}, "run_times": {"this_property": ["Our DFT code, r²SCAN single point, 2 runs (6 atoms): 5 s (98 k-points) and 7 s (432 k-points) on 4 vCPUs (AMD EPYC).", "Our DFT code, r²SCAN single point with band energies, 3 runs (6 atoms, 300 k-points): from 8 s (bands at 20 k-points) to 13 s (bands at 124 k-points) on 4 vCPUs (AMD EPYC), summing to 29 s.", "Our DFT code, r²SCAN DFPT Γ-point phonons, permittivity and Born charges with their ground state (6 atoms, 243 k-points, further k-points of its own for the field's response): 23 s on 16 vCPUs (AMD EPYC)."]}}